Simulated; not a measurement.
{"formula": "TlAgV2O6", "space_group": "C2/c", "property": "band gap", "method": {"name": "HSE06, without phonons or spin–orbit coupling, but for the values that name the coupling", "program": "dft", "known_error": "In our tests on 25 oxides of early transition metals to which it gave 2 to 4 eV, HSE06 missed the measured gap, mostly an edge of absorption, by 0.4 eV on average, and was usually too wide."}, "notes": ["HSE06's band edges were sought on its k-mesh, at points where the ground state's bands lie at or near their edges, and where its own levels pointed to a narrower gap. So a place that symmetry doesn't fix is usually taken from those bands, and is only rough.", "The change that spin–orbit coupling makes to the gap is from HSE06 made self-consistent with it.", "Coordinates of k are in the reciprocal axes of the conventional cell."], "structure": {"cell": {"a": 10.743, "b": 10.184, "c": 5.839, "beta": 103.48}, "sites": [["Tl", "4e", 0, 0.2142, 0.25], ["Ag", "4e", 0, 0.6063, 0.25], ["V", "8f", 0.2139, 0.0822, 0.7834], ["O", "8f", 0.127, 0.4234, 0.1501], ["O", "8f", 0.1553, 0.0115, 0.0198], ["O", "8f", 0.1628, 0.2339, 0.7308]], "relaxed_in": "r²SCAN", "starting_structure": "a measured one from the Crystallography Open Database"}, "values": {"band_gap_eV": 3.57, "gap_type": "indirect", "valence_top_at": "zone-boundary point k = (1, 0, 0)", "conduction_bottom_at": "near k = (0.54, 0, −0.23)", "least_direct_gap_eV": 3.61, "least_direct_gap_at": "near k = (0.67, 0.02, −0.22)", "band_gap_with_spin_orbit_eV": 3.54, "least_direct_gap_with_spin_orbit_eV": 3.57}, "ground_state": {"method": "r²SCAN", "program": "dft", "energy_above_hull_meV_per_atom": 0, "band_gap_eV": 2.38, "band_gap_with_spin_orbit_eV": 2.35, "magnetic_order": "none"}, "run_times": {"this_property": ["HSE06 single point with band energies, 2 runs (20 atoms): 21 s (12 k-points, bands at 2 k-points) and 53 s (36 k-points, bands at 9 k-points) on 16 vCPUs (AMD EPYC).", "HSE06+SOC single point with band energies (20 atoms, 12 k-points, bands at 2 k-points): 89 s on 32 vCPUs (AMD EPYC).", "Together these used 67 vCPU-minutes."]}}